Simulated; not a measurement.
{"formula": "SrCu2GeSe4", "space_group": "Ama2", "property": "point defect", "of": {"defect": "La on Sr's site"}, "method": {"name": "r²SCAN supercell at one k-point, searched from several starting structures in PBEsol, corrected for its size, and set against HSE06's band edges", "program": "VASP 6.6.1, with our DFT code for the band edges and the permittivity, and pydefect 0.10.1 for the correction"}, "notes": ["Charges from +1 to −1 were calculated, in a supercell of 48 atoms whose images lie 10.8 Å apart. There, at one mean-value k-point, away from Γ, VASP relaxed eleven defect structures with PBEsol, and then, with r²SCAN, the best at each charge that the defect held. A relaxation stops, often at its first step in the second functional, once it is predicted to gain under 4 meV more in the first or 8 meV in the second, and that gain is counted. One that runs out of steps may have up to 50 meV left. The size correction (after Kumagai and Oba) uses a static permittivity of 11.5 to 12.7 by axis.", "This La has its usual valence at a charge of +1, so at −1 the last electrons may be trapped on the host's atoms beside it. Only the nearest neighbours are listed, so longer bonds may be left out.", "The remaining notes are on the crystal's structure and ground state.", "r²SCAN puts Cu's and Ag's filled d levels too high, so such a compound's gap is typically 0.6 to 1.1 eV too narrow, and can close."], "values": {"host_band_gap_eV": 1.7, "stable_charges": [1, -1], "transition_levels": [{"charges": "+1/-1", "above_valence_band_eV": 1.53, "below_conduction_band_eV": 0.17}], "formation_energy_with_fermi_level_at_valence_band_top_eV": {"+1": -0.16, "-1": 2.9}, "formation_energy_with_fermi_level_in_mid_gap_eV": 0.69, "growth_for_these_energies": {"favours_the_defect": "most", "chemical_potentials_from_elements_at_0_K_eV": {"La": -5.23, "Sr": -4.2}, "in_equilibrium_with": ["the phases into which the crystal would decompose, in its place", "elemental Ge", "solid SrSe from the Materials Project", "solid Cu₅Ge₂Se₇ (structure by analogy)", "solid Sr₂Ge₂Se₅ from the Materials Project", "solid La₃CuGeSe₇ from the Materials Project"]}}, "structure": {"cell": {"a": 10.763, "b": 10.816, "c": 6.57}, "sites": [["Sr", "4a", 0, 0, 0], ["Cu", "8c", 0.1301, 0.2189, 0.4054], ["Ge", "4b", 0.25, 0.3536, 0.903], ["Se", "4b", 0.25, 0.0522, 0.2451], ["Se", "4b", 0.25, 0.3934, 0.2587], ["Se", "8c", 0.0765, 0.2471, 0.7589]], "relaxed_in": "r²SCAN", "starting_structure": "a calculated one from the Materials Project"}, "ground_state": {"method": "r²SCAN", "program": "our DFT code", "energy_above_hull_meV_per_atom": 12, "magnetic_order": "none"}, "notes_on_the_results": {"notes": ["Aligned by the mean electrostatic potential, HSE06's valence-band top lies 0.62 eV below r²SCAN's, and its conduction-band bottom 0.15 eV above r²SCAN's, whose gap is 0.92 eV with the supercell's settings. Unless it is said below, a deep level stays put while those edges move, so its depth changes by that edge's shift.", "The level (+1/−1) takes more than one electron at once (negative U), and there the charge 0 lies 0.12 eV higher by a hydrogen-like estimate.", "At a charge of +1, it has 8 Se at 3.12 to 3.33 Å and 4 Cu at 3.40 to 3.80 Å, where Sr had 8 Se at 3.19 to 3.33 Å and 4 Cu at 3.40 to 3.83 Å. At a charge of −1, it has 7 Se at 2.94 to 3.28 Å and 4 Cu at 3.36 to 3.77 Å, where Sr had 8 Se at 3.19 to 3.33 Å and 4 Cu at 3.40 to 3.83 Å (of which 1 Se is now 3.60 Å away), and lies 0.3 Å off the site, and one Ge atom has moved 0.8 Å away from the defect's site.", "These energies put the crystal 12 meV per atom above its competing phases of other formulas, which is within the functional's error, so it is taken as level with them, which narrows the chemical potentials' range or fixes them.", "Where La has a partly filled d or f shell, its levels are less sure, since r²SCAN misplaces such a shell. At a charge of −1 the extra electrons spread widely from each of the search's usual starting structures that settled in PBEsol, whose conduction band lies too low. So four distorted starting structures were relaxed again at a k-point where that band lies 0.31 eV higher. The lowest structure that kept those electrons localised was relaxed in r²SCAN at the usual k-point, and kept them there too.", "With the Fermi level less than 0.16 eV above the valence-band top its energy is below zero, so it would form until it had pushed the Fermi level back."], "on_the_method": {"known_error": "Twenty donors' levels were 0.15 eV from measured ones on average, but the seven deeper than 0.1 eV were 0.4 off and the worst 1.4; formation energies were 0.5 eV off for Schottky and Frenkel pairs, nearly all in halides, and a like calculation of neutral oxygen vacancies was 0.8 eV off."}}, "run_times": {"this_property": ["Our DFT code, r²SCAN single point (16 atoms, 32 k-points): 11 s on 4 vCPUs (Intel Xeon 6975P-C).", "Our DFT code, HSE06 single point with band energies (16 atoms, 63 k-points, bands at 3 k-points): 6.8 min on 16 vCPUs (Intel Xeon).", "Our DFT code, r²SCAN single point with band energies (16 atoms, 63 k-points, bands at 4 k-points): 29 s on 4 vCPUs (Intel Xeon).", "Our DFT code, r²SCAN DFPT Γ-point phonons, permittivity and Born charges with their ground state (16 atoms, 75 k-points, 320-point k-mesh for the density and further k-points of its own for the field's response): 8.2 min on 16 vCPUs (AMD EPYC).", "pydefect, finite-size charge corrections, 11 runs: 2 to 3 s each on 4 vCPUs (Intel Xeon), summing to 26 s.", "Its runs, timed or not, include those on the perfect crystal, and any on an element, but not those behind its hull of competing phases."]}}